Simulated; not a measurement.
{"material": "amorphous SiO₂/largely crystalline HfO₂ with an oxide layer of 50% In and 50% Ti", "family": "dipole layers between amorphous silica and largely crystalline hafnia", "design": {"dopant": "In", "codopant": "Ti", "share": 50}, "added_cations_1e14_per_cm2": {"In": 3.63, "Ti": 3.63}, "method": "Learned potentials made this structure. NEP89 quenched the two films, and PET-MAD relaxed them, and then, with every mass set to 25 u, melted the middle of the stack at 5000 K, held it at 3200 K for 4.5 ps, cooled it to 1400 K in 9 ps and then to 100 K, and relaxed it. r²SCAN at 500 eV (PAW, Γ point, dipole correction) then relaxed it for up to 12 steps, towards 0.12 eV/Å. Atoms tagged 0 stayed where the potentials put them, and those tagged 2 moved as one body. The undoped stacks' and crystalline oxides' values were calculated beforehand in the DFT code, with the same PAW files. A threshold shift is the vacuum step of a blank, which is the same stack with a layer of HfO₂, less this stack's.", "check_against_measurements": "This method missed its check: for six elements, differences between mean shifts were 0.32 V off, where 0.25 was allowed and predicting no change gives 0.44. That supports a large change's direction, and not its size. The other quantities are unchecked. No measured shift was compared for In. Measured with Ti alone, in other stacks: about +0.25 V for 1 nm of its oxide (Maeng et al., Applied Physics Letters 96, 082905, 2010).", "limits": "There is no silicon channel, gate metal or fixed charge, and the layer was put at the interface by hand. The potentials have no explicit long-range electrostatics. PET-MAD's energies favour large dipoles more than r²SCAN's do, so it probably exaggerates differences between layers. The slab's free faces can set its gap. The melt's height is fixed by an assumed volume for each oxide, which the added thickness mostly repeats.", "note": "This is one small glass. Its step scatters from glass to glass by 0.6 to 1.2 V, depending on the layer, so only the mean of many is a prediction. A state's shares are as the DFT code divides it among the atoms, and another division would give other shares.", "zero_of_the_shifts": "The blank only adds HfO₂ to HfO₂, which should shift nothing, yet its vacuum step lies 0.26 ± 0.05 V from that of the stack with no layer, for an unknown cause. So the zero of these shifts is unsure by about that much, and those from the blank were mostly more negative than the measured ones. This layer's mean shift is negative from the blank and positive from the stack with no layer, so the calculation doesn't show which way it moves a threshold.", "threshold_shift_of_all_cells_V": {"mean": -0.048, "standard_error": 0.059, "cells": 126, "mean_from_the_stack_with_no_layer": 0.223}, "r2SCAN": {"vacuum_step_hafnia_less_silica_eV": -1.398, "slab_gap_eV": 2.792, "highest_filled_state_shares": {"Si": 0.0, "O": 0.95, "Hf": 0.05, "Ti": 0.0, "In": 0.0}, "lowest_empty_state_shares": {"Si": 0.0, "O": 0.42, "Hf": 0.08, "Ti": 0.15, "In": 0.35}, "threshold_shift_V": -0.13, "largest_force_left_eV_per_angstrom": 0.111, "dopants": {"In": {"effective_coordination_number": 4.45, "oxygen_bond_angstrom": 2.102, "share_of_its_oxygens_on_Si": 0.41, "share_of_its_oxygens_on_Hf": 0.35}, "Ti": {"effective_coordination_number": 4.15, "oxygen_bond_angstrom": 1.854, "share_of_its_oxygens_on_Si": 0.18, "share_of_its_oxygens_on_Hf": 0.65}}, "Si_O_Si_bridges": 42, "oxygens_on_one_Si": 12, "O_O_bonds": 0}, "structure_from_the_learned_potentials": {"cell_angstrom": [10.5, 10.5, 29.0], "elements": "Si O O O O O O O O O Si O Si O O Si Si Si O O O O Si O O O O O Si O O Si O O O Si Si O O O O O O O O Si O Si O O Si Si Si O Si Si Si Si O O Si O O Si O O O Si O O Si O O O Hf Hf Hf O O Hf Hf O O O O Hf O O O Hf O O Hf O O O Hf O O Hf Hf Hf O Hf O O O O Hf O Hf O O O Hf Hf O O O O Hf O Hf O Hf O O O O Hf O O O O O O O Hf O O O O Hf Hf O O Ti In Ti O O Ti O O O In Ti In O O O O O O O In", "tags": "1011111110001011000010010010010011111100010010001011111110001100110001112112111111112222111212121212212112212222211121222121221212221121112112221111111111111111111111", "positions_angstrom": [[8.161, 3.166, 13.33], [1.604, 3.578, 8.591], [9.056, 1.528, 9.683], [1.167, 2.359, 10.819], [6.491, 3.567, 13.032], [7.944, 9.635, 9.709], [7.16, 0.896, 11.426], [5.841, 4.754, 10.46], [5.314, 9.648, 10.603], [5.848, 6.997, 8.954], [1.526, 3.075, 7.058], [8.261, 9.441, 5.327], [8.691, 1.482, 11.265], [1.726, 1.472, 6.993], [9.833, 6.681, 11.72], [10.011, 6.348, 10.158], [8.939, 3.014, 5.973], [4.393, 4.19, 7.0], [9.164, 0.213, 7.45], [5.529, 4.785, 5.942], [3.25, 0.8, 10.13], [5.599, 0.946, 6.156], [9.341, 0.075, 5.833], [5.577, 6.525, 16.105], [7.541, 5.536, 7.512], [2.897, 3.779, 6.395], [3.395, 2.289, 12.266], [0.413, 10.182, 5.571], [8.28, 0.438, 8.771], [2.351, 6.648, 12.773], [4.138, 5.215, 8.233], [7.196, 8.347, 5.959], [10.365, 4.762, 10.033], [6.981, 6.063, 12.522], [0.447, 9.482, 10.392], [0.372, 9.922, 11.969], [1.356, 8.7, 9.294], [8.329, 1.746, 14.031], [1.435, 9.415, 7.811], [3.192, 10.084, 5.922], [8.231, 4.339, 5.27], [9.65, 0.464, 12.058], [5.116, 2.912, 7.696], [6.744, 0.899, 8.486], [8.526, 6.688, 9.567], [7.1, 5.345, 5.952], [7.702, 2.66, 6.997], [7.386, 6.855, 8.455], [2.91, 8.739, 9.788], [7.171, 6.848, 5.272], [1.193, 3.836, 10.124], [4.921, 5.805, 9.536], [2.407, 1.432, 11.376], [8.723, 3.004, 11.82], [4.009, 9.938, 9.68], [5.989, 4.904, 12.088], [6.882, 9.854, 10.949], [1.708, 10.411, 6.554], [7.702, 8.119, 7.489], [9.097, 1.572, 5.182], [3.382, 0.261, 15.52], [8.932, 7.551, 17.747], [4.488, 10.1, 8.152], [6.295, 1.896, 7.294], [0.677, 7.202, 9.334], [1.759, 0.218, 12.246], [5.653, 8.899, 5.977], [4.717, 10.113, 6.542], [10.487, 3.394, 6.484], [2.274, 4.63, 11.028], [3.16, 5.712, 11.821], [3.961, 6.475, 10.634], [4.686, 6.024, 23.818], [0.964, 7.958, 18.079], [5.068, 9.369, 18.541], [6.124, 9.527, 22.292], [10.223, 9.603, 18.069], [6.335, 5.938, 20.198], [0.998, 0.766, 18.167], [7.578, 0.843, 19.641], [2.223, 7.98, 19.681], [6.455, 4.136, 18.325], [6.24, 2.543, 20.258], [3.789, 7.654, 18.357], [2.244, 6.026, 23.767], [0.874, 2.526, 22.286], [9.936, 9.526, 23.818], [5.01, 0.777, 22.0], [3.853, 4.907, 17.897], [8.878, 0.952, 15.791], [4.722, 0.925, 14.746], [10.259, 7.776, 22.004], [2.27, 0.899, 19.723], [5.011, 7.775, 22.005], [1.027, 9.58, 20.132], [10.26, 4.277, 22.002], [8.404, 7.414, 12.869], [2.244, 2.526, 23.76], [4.428, 4.938, 12.66], [8.79, 4.275, 23.395], [6.127, 2.526, 22.296], [7.838, 4.377, 19.724], [9.936, 6.026, 23.818], [7.709, 7.758, 19.647], [1.221, 3.941, 17.876], [5.01, 4.275, 22.004], [2.286, 0.774, 21.804], [6.836, 2.362, 16.094], [0.875, 6.027, 22.292], [2.244, 9.53, 23.765], [3.538, 4.274, 23.392], [7.495, 2.529, 23.774], [7.538, 4.272, 21.811], [6.318, 9.471, 20.186], [2.849, 3.21, 17.143], [10.465, 6.078, 18.345], [7.538, 0.781, 21.811], [8.876, 0.952, 17.942], [7.537, 7.776, 21.81], [4.685, 9.525, 23.816], [3.538, 0.774, 23.39], [0.966, 2.38, 20.171], [6.124, 6.025, 22.294], [1.218, 6.226, 19.979], [3.539, 7.774, 23.393], [7.495, 9.529, 23.765], [3.534, 9.762, 19.74], [2.288, 4.278, 21.806], [2.571, 9.676, 14.76], [8.789, 7.775, 23.394], [9.938, 2.524, 23.815], [10.259, 0.775, 22.0], [0.056, 5.727, 16.255], [9.25, 4.339, 18.116], [4.685, 2.523, 23.818], [2.586, 1.576, 16.025], [0.114, 8.768, 13.101], [10.276, 2.521, 18.465], [7.495, 6.027, 23.767], [3.535, 2.342, 18.84], [8.965, 6.131, 19.842], [2.287, 7.776, 21.81], [0.875, 9.526, 22.29], [8.79, 0.775, 23.395], [4.291, 10.142, 16.773], [8.162, 7.685, 14.848], [3.92, 6.524, 16.882], [1.757, 7.945, 14.182], [7.502, 7.238, 16.421], [9.952, 2.651, 16.256], [8.768, 9.521, 19.562], [9.423, 4.449, 15.962], [7.368, 8.828, 12.085], [8.89, 4.341, 14.151], [8.781, 2.53, 19.887], [4.495, 2.804, 13.779], [5.979, 0.793, 16.285], [4.796, 3.994, 19.61], [10.06, 9.928, 16.134], [7.238, 10.189, 15.857], [6.129, 0.625, 18.208], [7.824, 5.428, 16.283], [6.512, 8.029, 18.001], [4.218, 3.773, 15.574], [2.661, 6.848, 15.747], [6.054, 4.344, 16.36]]}, "structure_after_r2SCAN": {"cell_angstrom": [10.5, 10.5, 29.0], "elements": "Si O O O O O O O O O Si O Si O O Si Si Si O O O O Si O O O O O Si O O Si O O O Si Si O O O O O O O O Si O Si O O Si Si Si O Si Si Si Si O O Si O O Si O O O Si O O Si O O O Hf Hf Hf O O Hf Hf O O O O Hf O O O Hf O O Hf O O O Hf O O Hf Hf Hf O Hf O O O O Hf O Hf O O O Hf Hf O O O O Hf O Hf O Hf O O O O Hf O O O O O O O Hf O O O O Hf Hf O O Ti In Ti O O Ti O O O In Ti In O O O O O O O In", "tags": "1011111110001011000010010010010011111100010010001011111110001100110001112112111111112222111212121212212112212222211121222121221212221121112112221111111111111111111111", "positions_angstrom": [[8.047, 3.364, 13.275], [1.604, 3.578, 8.591], [9.013, 1.592, 9.65], [1.135, 2.455, 10.822], [6.383, 3.752, 13.029], [7.933, 9.671, 9.742], [7.115, 1.004, 11.394], [5.78, 4.818, 10.482], [5.279, 9.726, 10.614], [5.848, 6.997, 8.954], [1.526, 3.075, 7.058], [8.261, 9.441, 5.327], [8.624, 1.631, 11.226], [1.726, 1.472, 6.993], [9.76, 6.714, 11.761], [9.98, 6.409, 10.197], [8.939, 3.014, 5.973], [4.393, 4.19, 7.0], [9.164, 0.213, 7.45], [5.529, 4.785, 5.942], [3.234, 0.901, 10.078], [5.599, 0.946, 6.156], [9.341, 0.075, 5.833], [5.336, 6.814, 16.075], [7.541, 5.536, 7.512], [2.897, 3.779, 6.395], [3.385, 2.392, 12.193], [0.413, 10.182, 5.571], [8.28, 0.438, 8.771], [2.304, 6.878, 12.696], [4.138, 5.215, 8.233], [7.196, 8.347, 5.959], [10.336, 4.831, 9.997], [6.878, 6.251, 12.501], [0.364, 9.627, 10.343], [0.298, 10.082, 11.915], [1.316, 8.785, 9.323], [8.2, 1.956, 13.994], [1.435, 9.415, 7.811], [3.192, 10.084, 5.922], [8.231, 4.339, 5.27], [9.632, 0.68, 12.046], [5.116, 2.912, 7.696], [6.744, 0.899, 8.486], [8.505, 6.726, 9.582], [7.1, 5.345, 5.952], [7.702, 2.66, 6.997], [7.386, 6.855, 8.455], [2.855, 8.851, 9.85], [7.171, 6.848, 5.272], [1.166, 3.915, 10.105], [4.888, 5.841, 9.522], [2.388, 1.521, 11.329], [8.602, 3.165, 11.764], [3.981, 10.016, 9.679], [5.901, 5.074, 12.089], [6.844, 9.956, 10.948], [1.708, 10.411, 6.554], [7.702, 8.119, 7.489], [9.097, 1.572, 5.182], [3.114, 0.562, 15.498], [8.648, 7.834, 17.717], [4.488, 10.1, 8.152], [6.295, 1.896, 7.294], [0.651, 7.287, 9.414], [1.731, 0.299, 12.19], [5.653, 8.899, 5.977], [4.717, 10.113, 6.542], [10.487, 3.394, 6.484], [2.204, 4.758, 11.024], [3.076, 5.885, 11.767], [3.907, 6.571, 10.56], [4.408, 6.36, 23.786], [0.689, 8.257, 18.062], [4.789, 9.696, 18.522], [5.847, 9.864, 22.259], [9.956, 9.904, 18.07], [6.068, 6.294, 20.162], [0.725, 1.079, 18.134], [7.305, 1.154, 19.609], [1.947, 8.304, 19.651], [6.172, 4.48, 18.286], [5.95, 2.869, 20.22], [3.522, 7.968, 18.343], [1.967, 6.362, 23.735], [0.597, 2.863, 22.254], [9.659, 9.862, 23.786], [4.732, 1.113, 21.968], [3.571, 5.212, 17.843], [8.638, 1.219, 15.784], [4.47, 1.196, 14.732], [9.981, 8.113, 21.971], [1.986, 1.215, 19.684], [4.734, 8.111, 21.972], [0.745, 9.906, 20.096], [9.983, 4.613, 21.97], [8.35, 7.551, 12.882], [1.967, 2.863, 23.727], [4.331, 5.127, 12.648], [8.513, 4.611, 23.363], [5.85, 2.862, 22.264], [7.558, 4.701, 19.687], [9.659, 6.362, 23.786], [7.414, 8.062, 19.61], [0.945, 4.258, 17.856], [4.733, 4.611, 21.972], [2.008, 1.11, 21.772], [6.585, 2.669, 16.026], [0.598, 6.363, 22.26], [1.967, 9.866, 23.732], [3.26, 4.61, 23.36], [7.218, 2.865, 23.742], [7.261, 4.608, 21.779], [6.035, 9.794, 20.155], [2.551, 3.522, 17.064], [10.203, 6.372, 18.324], [7.26, 1.118, 21.779], [8.604, 1.248, 17.932], [7.26, 8.112, 21.778], [4.408, 9.862, 23.783], [3.261, 1.111, 23.358], [0.693, 2.7, 20.137], [5.847, 6.361, 22.262], [0.95, 6.544, 19.956], [3.262, 8.111, 23.361], [7.217, 9.866, 23.732], [3.248, 10.081, 19.712], [2.01, 4.614, 21.773], [2.368, 9.907, 14.768], [8.512, 8.112, 23.362], [9.661, 2.861, 23.783], [9.981, 1.112, 21.968], [-0.196, 6.023, 16.218], [8.967, 4.652, 18.088], [4.408, 2.86, 23.786], [2.288, 1.882, 15.947], [-0.018, 8.918, 13.027], [9.994, 2.833, 18.445], [7.218, 6.363, 23.734], [3.24, 2.636, 18.747], [8.695, 6.448, 19.815], [2.01, 8.112, 21.777], [0.598, 9.862, 22.258], [8.513, 1.112, 23.362], [4.002, 10.5, 16.79], [7.999, 7.938, 14.835], [3.685, 6.834, 16.873], [1.646, 8.161, 14.101], [7.259, 7.537, 16.382], [9.687, 2.934, 16.259], [8.49, 9.822, 19.543], [9.182, 4.736, 15.926], [7.335, 8.969, 12.115], [8.756, 4.568, 14.084], [8.49, 2.852, 19.857], [4.32, 3.066, 13.756], [5.714, 1.108, 16.268], [4.503, 4.277, 19.549], [9.804, 10.203, 16.132], [6.967, 10.49, 15.85], [5.862, 0.948, 18.187], [7.578, 5.709, 16.204], [6.233, 8.362, 17.952], [3.974, 4.046, 15.535], [2.414, 7.083, 15.728], [5.806, 4.642, 16.305]]}, "run_times": ["melt and quench of 2 cells with the learned potential PET-MAD, 64 runs (166 atoms): 2,006 to 6,057 s each on 4 vCPUs (AMD EPYC, Intel Xeon).", "r²SCAN relaxation, 127 runs (166 atoms): 87 to 971 s each on 16 vCPUs (AMD EPYC, Intel Xeon).", "HSE06 single point, 4 runs (166 atoms): 554 to 1,938 s each on 16 vCPUs (AMD EPYC, Intel Xeon)."]}